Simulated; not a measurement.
{"formula": "Sc3NiPt2In3", "space_group": "P-62m", "property": "optical response and colour of a metal", "method": {"name": "r²SCAN", "program": "dft", "known_error": "In our tests on 21 metals, its reflectance near 633 nm missed the measured one by 4 percentage points in the median, but by 19 to 28 in copper, TiN and AuAl₂, and in an earlier test by 38 in VN."}, "notes": ["The spectrum is that of independent particles, without local fields or spin–orbit coupling. The free electrons' damping isn't calculated, but taken as 0.1 eV. The transitions between bands are smeared by 0.1 eV, and their lifetimes, which would smooth peaks and dips, are left out.", "A reflectance is a flat surface's at normal incidence, and the colour is that of its mirror reflection in daylight. They and ε are means over polarisations. The film is free-standing and has that mean ε, and the sunlight is AM1.5G. The sphere is far smaller than the wavelength, and a value for a range is a mean over photon energy.", "The lowest plasmon is taken as the first energy at which ε₁ rises through zero with an ε₂ under 2, or under 5 if that zero is sharp. The strongest peak of energy loss can lie far higher. Over 8 eV ε₁ often grazes zero, so the plasmon can be many eV wide, and another zero could have counted. Its energy hasn't been tested against measurement."], "structure": {"cell": {"a": 7.531, "c": 3.413}, "sites": [["Sc", "3f", 0.4042, 0, 0], ["Ni", "1a", 0, 0, 0], ["Pt", "2d", "1/3", "2/3", 0.5], ["In", "3g", 0.7416, 0, 0.5]], "relaxed_in": "r²SCAN", "starting_structure": "a guess, made by putting other elements into another crystal's structure, and relaxing or resizing it with learned potentials"}, "values": {"unscreened_plasma_energy_of_free_electrons_eV": 3.91, "least_unscreened_plasma_energy_over_polarisations_eV": 3.0, "polarisation_of_plasmon_and_onset": "along c", "lowest_plasmon_eV": 12.95, "interband_onset_eV": null, "reflectance_percent": {"450 nm": 49, "550 nm": 56, "633 nm": 57, "650 nm": 56}, "permittivity_at_633_nm": {"ε1": 2.7, "ε2": 26}, "interband_ε2": {"0.5 eV": 25, "0.75 eV": 24, "1 eV": 24, "1.25 eV": 30, "1.5 eV": 27, "2 eV": 26, "3 eV": 13, "5 eV": 8.4}, "colour_CIELAB": {"L*": 79, "a*": 1, "b*": 6, "C*": 6}, "sunlight_absorbed_by_an_opaque_piece_percent": 44, "daylight_through_a_10_nm_film_percent": 22, "width_of_hyperbolic_range_eV": 0.0, "absorption_of_a_small_sphere_in_water_um2_per_um3": {"400 to 700 nm": 15, "700 to 1350 nm": 4.9}, "mean_interband_ε2_from_800_to_2500_nm": 26}, "ground_state": {"method": "r²SCAN", "program": "dft", "energy_above_hull_meV_per_atom": 0, "magnetic_order": "none"}, "notes_on_the_results": {"notes": ["The free electrons' plasma energy is 3.91 eV (3.0 across c and 5.3 along c). The plasmon is given for light polarised along c, where the crystal conducts best. That polarisation's ε₁ first rises through zero at 1.06 eV, but with an ε₂ of 20 that is too damped to count as a plasmon. The lowest zero that is sharp, or has little loss, is the plasmon at 12.95 eV.", "Up to 8 eV, the mean ε₂ of the transitions between bands has a local peak of 30 at 1.2 eV. For light polarised along c, the ε₂ of the transitions between bands is already over 1 at 0.3 eV, the lowest energy that is looked at, so no onset is given. A clear window, in which it stays under 1 just above the plasmon, is looked for only where the plasmon lies under 5 eV.", "At 633 nm, by axis, ε is 5.9 + 30i across c and −3.6 + 18i along c.", "The absorption of a small sphere of it in water has no strong, clear peak between 0.5 and 5 eV, but rises to 62 μm² per μm³ by 5 eV. The sphere's plasmon needs ε₁ near −3.5 and a small ε₂.", "From 2.82 eV to 3.50 eV, ε₁ is negative for one polarisation and positive for another, and that is the widest of several such stretches. But to count as hyperbolic it has to be larger in size than ε₂ in both, and no such range is 0.05 eV wide. Within that stretch it comes nearest at 3.32 eV, where ε is −1.0 + 13i across c and 2.0 + 13i along c."]}, "run_times": {"this_property": ["r²SCAN single point with independent-particle optics (9 atoms, 468 k-points, 80 empty bands): 34 min on 4 vCPUs (AMD EPYC)."]}}